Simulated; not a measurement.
{"formula": "Ba3NiSn4", "space_group": "Pmmn", "property": "optical response and colour of a metal", "method": {"name": "r²SCAN", "program": "dft", "known_error": "In our tests on 21 metals, its reflectance near 633 nm missed the measured one by 4 percentage points in the median, but by 19 to 28 in copper, TiN and AuAl₂, and in an earlier test by 38 in VN."}, "notes": ["The spectrum is that of independent particles, without local fields or spin–orbit coupling. The free electrons' damping isn't calculated, but taken as 0.1 eV. The transitions between bands are smeared by 0.1 eV, and their lifetimes, which would smooth peaks and dips, are left out.", "A reflectance is a flat surface's at normal incidence, and the colour is that of its mirror reflection in daylight. They and ε are means over polarisations. The film is free-standing and has that mean ε, and the sunlight is AM1.5G. The sphere is far smaller than the wavelength, and a value for a range is a mean over photon energy. The dip is the lowest clear local minimum from 390 to 750 nm, and its place is only rough.", "The lowest plasmon is taken as the first energy at which ε₁ rises through zero with an ε₂ under 2, or under 5 if that zero is sharp. The strongest peak of energy loss can lie far higher. Over 8 eV ε₁ often grazes zero, so the plasmon can be many eV wide, and another zero could have counted. Its energy hasn't been tested against measurement."], "structure": {"origin_choice": 2, "cell": {"a": 6.631, "b": 12.597, "c": 6.318}, "sites": [["Ba", "2a", 0.25, 0.25, 0.037], ["Ba", "4e", 0.25, 0.5017, 0.6663], ["Ni", "2b", 0.25, 0.75, 0.8284], ["Sn", "4e", 0.25, 0.6226, 0.1503], ["Sn", "4f", 0.5217, 0.25, 0.5097]], "relaxed_in": "r²SCAN", "starting_structure": "a calculated one from the Alexandria database"}, "values": {"unscreened_plasma_energy_of_free_electrons_eV": 2.14, "least_unscreened_plasma_energy_over_polarisations_eV": 1.73, "polarisation_of_plasmon_and_onset": "along c", "lowest_plasmon_eV": 10.55, "interband_onset_eV": null, "reflectance_percent": {"450 nm": 47, "550 nm": 41, "633 nm": 39, "650 nm": 40}, "permittivity_at_633_nm": {"ε1": 5.1, "ε2": 11}, "dip_in_reflectance": {"wavelength_nm": 620, "reflectance_percent": 39}, "interband_ε2": {"0.5 eV": 31, "0.75 eV": 21, "1 eV": 18, "1.25 eV": 18, "1.5 eV": 17, "2 eV": 11, "3 eV": 13, "5 eV": 6.8}, "colour_CIELAB": {"L*": 70, "a*": 2, "b*": -6, "C*": 6}, "sunlight_absorbed_by_an_opaque_piece_percent": 54, "daylight_through_a_10_nm_film_percent": 34, "width_of_hyperbolic_range_eV": 0.0, "absorption_of_a_small_sphere_in_water_um2_per_um3": {"400 to 700 nm": 15, "700 to 1350 nm": 6.6}, "mean_interband_ε2_from_800_to_2500_nm": 20}, "ground_state": {"method": "r²SCAN", "program": "dft", "energy_above_hull_meV_per_atom": 122, "magnetic_order": "none"}, "notes_on_the_results": {"notes": ["The free electrons' plasma energy is 2.14 eV (2.1 along a, 1.7 along b and 2.5 along c). The plasmon is given for light polarised along c, where the crystal conducts best. That polarisation's ε₁ first rises through zero at 0.73 eV, but with an ε₂ of 22 that is too damped to count as a plasmon. The lowest zero that is sharp, or has little loss, is the plasmon at 10.55 eV.", "Up to 8 eV, the mean ε₂ of the transitions between bands has a local peak of 16 at 2.7 eV. For light polarised along c, the ε₂ of the transitions between bands is already over 1 at 0.3 eV, the lowest energy that is looked at, so no onset is given. A clear window, in which it stays under 1 just above the plasmon, is looked for only where the plasmon lies under 5 eV.", "At 633 nm, depending on the polarisation, it reflects 41% along a, 38% along b and 39% along c, a contrast of 4 points by the unrounded values.", "The absorption of a small sphere of it in water has no strong, clear peak between 0.5 and 5 eV, but rises to 78 μm² per μm³ by 5 eV. The sphere's plasmon needs ε₁ near −3.5 and a small ε₂.", "From 2.81 eV to 3.73 eV, ε₁ is negative for one polarisation and positive for another, and that is the widest of several such stretches. But to count as hyperbolic it has to be larger in size than ε₂ in both, and no such range is 0.05 eV wide. Within that stretch it comes nearest at 3.55 eV, where ε is −1.2 + 11i along a, 1.3 + 12i along b and −0.12 + 12i along c."]}, "run_times": {"this_property": ["r²SCAN single point with independent-particle optics (16 atoms, 144 k-points, 72-point k-mesh for the optics, 287 bands, k·p interpolation between the k-points): 45 s on 16 vCPUs (AMD EPYC)."]}}